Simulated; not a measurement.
{"formula": "HgPaCl4", "space_group": "Imma", "property": "refractive index and optical absorption", "method": {"name": "r²SCAN+rVV10 by independent particles, moved to HSE06's gap, without excitons, local fields, phonons or spin–orbit coupling", "program": "dft", "known_error": "We have no test on magnets, and in our tests on 54 other crystals with direct gaps over 1.2 eV, it missed the refractive index measured below the gap by 3% on average."}, "notes": ["Spin–orbit coupling, which is left out, splits a partly filled f shell, and may change the gap and this spectrum markedly.", "The onsets share the error of HSE06's gap. We have no test on such magnets, and in our tests on four magnetic dioxides of actinides HSE06 missed the measured gap by 0.3 eV on average.", "The remaining notes are on the crystal's structure and ground state.", "Few compounds of Pa have been made, so a missing competing phase is likelier than usual.", "A partly filled 5f shell has several states in r²SCAN, and a calculation can end in one that is up to 0.1 eV per atom above the lowest, with another gap and another ranking of the magnetic orders.", "r²SCAN puts the filled 5f levels of protactinium too high and the empty ones too low, so the real gap may be much wider than r²SCAN's, as it was by 1.5 to 2 eV in our tests of three dioxides.", "With spin–orbit coupling a gap in r²SCAN+rVV10 is usually too narrow, so it needn't be nearer the real one than the gap without.", "r²SCAN+rVV10 can choose the wrong magnetic order, or give one to a crystal that really has none."], "caution": "Some of these results are doubtful; see the notes after them.", "values": {"refractive_index_at_long_wavelengths": 1.85, "electronic_permittivity": 3.42, "refractive_index_at_589_nm": 1.91, "refractive_index_at_589_nm_by_polarisation": {"along a": 1.91, "along b": 1.94, "along c": 1.87}, "birefringence_at_long_wavelengths": 0.051, "birefringence_at_589_nm": 0.063, "abbe_number": null, "onset_of_direct_absorption_at_1_per_μm_eV": 2.85, "onset_above_band_gap_eV": 0.63, "onset_of_direct_absorption_at_10_per_μm_eV": 4.55, "direct_absorption_at_589_nm_per_μm": 0, "efficiency_of_an_ideal_solar_cell_0.5_μm_thick_by_direct_absorption_percent": 6.4}, "structure": {"cell": {"a": 7.54, "b": 17.322, "c": 6.196}, "sites": [["Hg", "4e", 0, 0.25, 0.2683], ["Pa", "4a", 0, 0, 0], ["Cl", "8g", 0.25, 0.0709, 0.25], ["Cl", "8h", 0, 0.1168, 0.7537]], "relaxed_in": "r²SCAN+rVV10", "starting_structure": "a calculated one from the Alexandria database"}, "ground_state": {"method": "r²SCAN+rVV10", "program": "dft", "energy_above_hull_meV_per_atom": 161, "magnetic_order": "ferromagnetic", "kind_of_order_is_decided_in_this_method": false}, "notes_on_the_results": {"notes": ["Every transition is moved up by 1.33 eV, which makes the least direct gap 2.23 eV, as in HSE06. That is also its band gap.", "The transition across r²SCAN+rVV10's least direct gap, at Γ, is forbidden or nearly so: its Kane energy 2|p|²/m is under 0.01 eV. The first transition at that point whose mean Kane energy is 1 eV or more lies 1.94 eV higher.", "Direct absorption that is under 1 per μm, but can still matter in a thick piece, begins at the least direct gap of 2.23 eV.", "Some polarisation reaches 1 per μm at 2.45 eV, but from 2.51 to 2.84 eV none does, and only at 2.86 eV do they all. By axis, it is first reached at 2.85 eV along a, 2.85 eV along b and 2.45 eV along c. In between, the strongest absorption falls back to 0.17 per μm, at 2.68 eV.", "Up to 9 eV, the mean ε₂, smoothed by 0.1 eV, has peaks of 0.80 at 4.6 eV, 2.7 at 6.4 eV and 6.1 at 7.8 eV.", "The mean index rises by 0.0319 from 656 to 486 nm, for an Abbe number of 28.5, which doesn't count, since the crystal absorbs at or near those wavelengths.", "Sunlight (AM1.5G) offers 10.2 mA/cm² above the band gap of 2.23 eV, of which a film 500 nm thick on a mirror, with no reflection at its front, absorbs 3.7. With only the radiative loss of a perfect absorber with that gap, a film's efficiency would be 6.4%. That is as uncertain as the absorption near the edge.", "The shift exceeds the gap that it corrects, so the strength of the absorption near the edge is uncertain. Where that absorption is strong, the index is uncertain too, even at long wavelengths. In a magnet one shift for all transitions is crude, and those within an ion's own shell, which colour many such crystals, are missing. With Pa, spin–orbit coupling could lower the edge by anything from almost nothing to about 1.2 eV, and no value from this spectrum is corrected for that. If p, d or f levels of Hg and Pa form a band edge, spin–orbit coupling mixes them, which can brighten a weak or forbidden transition, though not one that parity forbids, and can shrink the spread between polarisations. r²SCAN+rVV10 misplaces the f levels of Pa, so the transitions from or to them are unreliable.", "A weaker band lies below the main absorption, and the onset at 1 per μm may be either's.", "The remaining notes are on the crystal's structure and ground state.", "The crystal's relaxation began in space group C2/c with 12 atoms in the primitive cell, and ended within 0.03 Å of the higher symmetry of space group Imma.", "The crystal's strongest bonds, judged by their lengths, formed layers before its relaxation, and now form a three-dimensional network.", "The ground state's moments on protactinium are the spins alone, without the orbital moments that spin–orbit coupling brings. The real moments on protactinium, and their order, may be quite different, or they may vanish.", "The magnetic order is undecided, since the lowest states are too close to rank with confidence."]}, "run_times": {"this_property": ["HSE06 single point with band energies (12 atoms, 30 k-points, bands at 4 k-points, spin-polarised): 8.5 min on 16 vCPUs (Intel Xeon).", "HSE06 single point with band energies (12 atoms, 30 k-points, bands at 4 k-points, spin-polarised): 3.6 min on 32 vCPUs (Intel Xeon).", "PBEsol+U single point, 2 runs (12 atoms, 9 k-points, spin-polarised): 24 to 31 s each on 4 vCPUs (Intel Xeon).", "PBEsol+U search for the lowest filling of the orbitals (12 atoms, 9 k-points, spin-polarised, light settings): 4.7 min on 4 vCPUs (Intel Xeon).", "r²SCAN+rVV10 single point with independent-particle optics, 2 runs (12 atoms, 100 k-points, spin-polarised): 85 s (1 k-point for the optics, 45 empty bands) and 14 min (94 empty bands, k·p interpolation between the k-points) on 16 vCPUs (Intel Xeon).", "Together these used 8.7 vCPU-hours."]}}